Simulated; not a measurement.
{"formula": "Ag2Mg2TeO6", "space_group": "C2/m", "property": "electronic permittivity and Born charges", "method": {"name": "HSE06 perturbation theory, with the ions held, on the structure from r²SCAN", "program": "dft", "known_error": "In our tests of HSE06 on 19 crystals without moments, the electronic permittivity was typically 2% from the measured one, and at worst 35% too low."}, "notes": ["The indices and the reflectance, at normal incidence, hold well below the gap and above the vibrations, and the polarisability is by Clausius and Mossotti's relation. A single permittivity is a mean over directions, and the single index and the reflectance follow from the mean electronic permittivity. The principal indices are listed lowest first, and the birefringence is their spread.", "Tensors have x along a and y in the plane of a and b, and a Born tensor is that of the atom at its site's listed position, with a row for each direction of the field. An element's sites are numbered in the structure's order.", "The structure's stability wasn't tested in HSE06.", "The values leave out spin–orbit coupling.", "The remaining notes are on the crystal's structure and ground state.", "r²SCAN puts Cu's and Ag's filled d levels too high, so such a compound's gap is typically 0.8 to 1.5 eV too narrow, and can close."], "values": {"electronic_permittivity": 3.41, "refractive_index": 1.85, "principal_refractive_indices": [1.807, 1.855, 1.876], "birefringence": 0.069, "reflectance_below_the_gap": 0.088, "electronic_polarisability_Å3_per_formula_unit": 16.1, "electronic_permittivity_tensor": [[3.3, 0, -0.09], [0, 3.44, 0], [-0.09, 0, 3.48]], "born_charges_e": [{"site": "Ag", "mean": 1.07, "tensor": [[0.66, 0, -0.06], [0, 0.72, 0], [0.08, 0, 1.83]]}, {"site": "Mg", "mean": 2.02, "tensor": [[2.37, 0, -0.01], [0, 2.25, 0], [0.16, 0, 1.44]]}, {"site": "Te", "mean": 4.66, "tensor": [[4.35, 0, -0.3], [0, 5.19, 0], [-1.01, 0, 4.43]]}, {"site": "O1", "mean": -1.74, "tensor": [[-2.1, 0, 0.08], [0, -1.68, 0], [-0.13, 0, -1.43]]}, {"site": "O2", "mean": -1.84, "tensor": [[-1.55, -0.31, 0.07], [-0.27, -1.94, 0.29], [0.2, 0.36, -2.02]]}]}, "structure": {"cell": {"a": 5.293, "b": 9.196, "c": 6.321, "beta": 99.27}, "sites": [["Ag", "4g", 0, 0.1628, 0], ["Mg", "4h", 0, 0.3368, 0.5], ["Te", "2c", 0, 0, 0.5], ["O", "4i", 0.3354, 0, 0.6591], ["O", "8j", 0.1211, 0.1581, 0.3338]], "relaxed_in": "r²SCAN", "starting_structure": "a calculated one from the Alexandria database"}, "ground_state": {"method": "r²SCAN", "program": "dft", "energy_above_hull_meV_per_atom": 17, "magnetic_order": "none"}, "run_times": {"this_property": ["HSE06 single point (11 atoms, 30 k-points): 8 s on 16 vCPUs (AMD EPYC).", "HSE06 DFPT permittivity and Born charges with their ground state (11 atoms, 30 k-points, further k-points of its own for the field's response): 60 s on 16 vCPUs (AMD EPYC).", "Together these used 18 vCPU-minutes."]}}